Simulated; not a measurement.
{"formula": "BaIn2ThTe4", "space_group": "P2/m", "property": "refractive index and optical absorption", "method": {"name": "r²SCAN+rVV10 by independent particles, moved to HSE06's gap, without excitons, local fields, phonons or spin–orbit coupling", "program": "dft", "known_error": "In our tests on 54 crystals with direct gaps over 1.2 eV, it missed the refractive index measured below the gap by 3% on average, while Abbe numbers were about a quarter too high, and absorption near the edge was often only half the measured."}, "notes": ["If p, d or f levels of Te form a band edge, spin–orbit coupling mixes them, which can brighten a weak or forbidden transition, though not one that parity forbids, and can shrink the spread between polarisations.", "Coordinates of k are in the reciprocal axes of the conventional cell."], "caution": "Some of these results are doubtful; see the notes after them.", "structure": {"cell": {"a": 8.211, "b": 4.645, "c": 8.366, "beta": 108.25}, "sites": [["Ba", "1a", 0, 0, 0], ["In", "1f", 0, 0.5, 0.5], ["In", "1g", 0.5, 0, 0.5], ["Th", "1e", 0.5, 0.5, 0], ["Te", "2m", 0.2816, 0, 0.7689], ["Te", "2n", 0.2768, 0.5, 0.2393]], "relaxed_in": "r²SCAN+rVV10", "starting_structure": "a calculated one from the Alexandria database"}, "values": {"refractive_index_at_long_wavelengths": 3.17, "electronic_permittivity": 10.1, "refractive_index_at_589_nm": 3.79, "refractive_index_at_589_nm_by_polarisation": {"at 48° from a": 3.69, "at 29° from c": 3.86, "along b": 3.84}, "birefringence_at_long_wavelengths": 0.305, "birefringence_at_589_nm": 0.171, "abbe_number": null, "onset_of_direct_absorption_at_1_per_μm_eV": 1.31, "onset_above_band_gap_eV": 0.9, "onset_of_direct_absorption_at_10_per_μm_eV": 1.97, "direct_absorption_at_589_nm_per_μm": 13, "efficiency_of_an_ideal_solar_cell_0.5_μm_thick_by_direct_absorption_percent": 6.1}, "ground_state": {"method": "r²SCAN+rVV10", "program": "dft", "energy_above_hull_meV_per_atom": 106, "magnetic_order": "none"}, "notes_on_the_results": {"notes": ["Every transition is moved up by 0.11 eV, which makes the least direct gap 0.57 eV, as in HSE06. The band gap in HSE06 is 0.42 eV, and without phonons nothing is absorbed between the two.", "The transition across r²SCAN+rVV10's least direct gap, at the zone-boundary point k = (0, 0, 0.5), is weak: its Kane energy 2|p|²/m is 0.03 eV, as a mean over polarisations. The first transition at that point whose mean Kane energy is 1 eV or more lies 1.50 eV higher.", "Direct absorption that is under 1 per μm, but can still matter in a thick piece, begins at the least direct gap of 0.57 eV.", "Some polarisation reaches 1 per μm at 1.06 eV, and at 1.69 eV all of them do, a spread of 0.62 eV. The first polarisation lies along b and the last at 31° from a, 90° apart.", "Up to 8 eV, the mean ε₂, smoothed by 0.1 eV, has a peak of 17 at 3.7 eV.", "Light of 589 nm lies above the direct gap, so the index there is the real part of a complex one, which we haven't tested and which can change fast with the wavelength. The mean index rises by 0.2227 from 656 to 486 nm, for an Abbe number of 12.5, which doesn't count, since the crystal absorbs at or near those wavelengths.", "Sunlight (AM1.5G) offers 66.8 mA/cm² above the band gap of 0.42 eV, of which a film 500 nm thick on a mirror, with no reflection at its front, absorbs 41.1 by direct transitions. With only the radiative loss of a perfect absorber with that gap, a film's efficiency would be 6.1%.", "The onsets share the error of HSE06's gap. In our tests on 27 semiconductors to which it gave under 1 eV, HSE06 missed the measured gap by 0.2 eV on average.", "The remaining notes are on the crystal's structure and ground state.", "In r²SCAN+rVV10, a gap as narrow as this crystal's is often half the real one, or less."]}, "run_times": {"this_property": ["HSE06 single point with band energies (8 atoms, 54 k-points, bands at 4 k-points): 17 s on 16 vCPUs (Intel Xeon).", "r²SCAN+rVV10 single point with independent-particle optics (8 atoms, 120 k-points, 60-point k-mesh for the optics, 125 bands, k·p interpolation between the k-points): 96 s on 4 vCPUs (Intel Xeon).", "r²SCAN+rVV10 single point with independent-particle optics (8 atoms, 120 k-points, 1 k-point for the optics, 29 empty bands): 47 s on 4 vCPUs (Intel Xeon).", "Together these used 14 vCPU-minutes."]}}